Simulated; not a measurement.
{"formula": "CaCo2Mn4O12", "space_group": "C2", "property": "electric field gradients and quadrupole couplings", "method": {"name": "r²SCAN+U+rVV10 (U = 2.3 eV on Co and 1.7 eV on Mn)", "program": "dft", "known_error": "In our tests on 74 crystals, none a known magnet or with a U, 83 quadrupole couplings lay typically 10% from the measured ones, but small ones can be far off, and in four salts with nearly degenerate d orbitals Fe's Mössbauer splittings were mostly 1.6 to 3 times too large."}, "notes": ["The gradients are for atoms at rest. Vzz is the tensor's principal value of largest size. A coupling is the size of eQVzz/h, for the isotope's tabulated quadrupole moment Q (Stone, IAEA, INDC(NDS)-0833, 2021). A site's number counts its element's sites in the structure's order.", "The gradients are those of the magnetic state, whose order, uneven filling of the orbitals or slight distortion can give a site a gradient or an asymmetry that the structure's symmetry forbids. Where it makes a site's atoms differ, the largest is given. An NQR line leaves out the hyperfine field of that order, which would split it.", "The remaining notes are on the crystal's structure and ground state.", "In our tests on oxides, the gap in r²SCAN with a U missed measured ones by 0.5 eV on average, and was about as often too wide as too narrow.", "r²SCAN+U+rVV10 can choose the wrong magnetic order, or give one to a crystal that really has none."], "caution": "The crystal's structure or ground state is in some doubt; see the notes after the results.", "values": {"sites": {"Ca": {"Vzz_1e21_V_per_m2": -4.33, "asymmetry": 0.1, "isotope": "43Ca", "quadrupole_coupling_size_MHz": 4.27, "highest_NQR_line_MHz": 0.915}, "Co": {"Vzz_1e21_V_per_m2": -2.7, "asymmetry": 0.61, "Vzz_axis": "at 54° to its shortest bond (to O)", "isotope": "59Co", "quadrupole_coupling_size_MHz": 27.5, "highest_NQR_line_MHz": 5.65}, "Mn1": {"Vzz_1e21_V_per_m2": 1.75, "asymmetry": 0.41, "isotope": "55Mn", "quadrupole_coupling_size_MHz": 14.0, "highest_NQR_line_MHz": 4.07}, "Mn2": {"Vzz_1e21_V_per_m2": 1.76, "asymmetry": 0.38, "isotope": "55Mn", "quadrupole_coupling_size_MHz": 14.1, "highest_NQR_line_MHz": 4.11}, "O1": {"Vzz_1e21_V_per_m2": -1.7, "asymmetry": 0.52, "isotope": "17O", "quadrupole_coupling_size_MHz": 1.05, "highest_NQR_line_MHz": 0.301}, "O2": {"Vzz_1e21_V_per_m2": -4.75, "asymmetry": 0.06, "isotope": "17O", "quadrupole_coupling_size_MHz": 2.94, "highest_NQR_line_MHz": 0.882}, "O3": {"Vzz_1e21_V_per_m2": -4.41, "asymmetry": 0.03, "isotope": "17O", "quadrupole_coupling_size_MHz": 2.73, "highest_NQR_line_MHz": 0.819}, "O4": {"Vzz_1e21_V_per_m2": -1.59, "asymmetry": 0.17, "isotope": "17O", "quadrupole_coupling_size_MHz": 0.984, "highest_NQR_line_MHz": 0.293}, "O5": {"Vzz_1e21_V_per_m2": -1.7, "asymmetry": 0.54, "isotope": "17O", "quadrupole_coupling_size_MHz": 1.05, "highest_NQR_line_MHz": 0.3}, "O6": {"Vzz_1e21_V_per_m2": -4.4, "asymmetry": 0.04, "isotope": "17O", "quadrupole_coupling_size_MHz": 2.73, "highest_NQR_line_MHz": 0.818}}}, "structure": {"cell": {"a": 8.488, "b": 4.894, "c": 10.087, "beta": 98.64}, "sites": [["Ca", "2a", 0, -0.0064, 0], ["Co", "4c", 0.2101, 0.1558, 0.2733], ["Mn", "4c", 0.0435, 0.6535, 0.2781], ["Mn", "4c", 0.1239, 0.1556, 0.722], ["O", "4c", 0.0235, 0.3198, 0.1728], ["O", "4c", 0.0599, 0.9887, 0.3695], ["O", "4c", 0.1065, 0.4888, 0.63], ["O", "4c", 0.1382, 0.8256, 0.8278], ["O", "4c", 0.1898, 0.8208, 0.1728], ["O", "4c", 0.2268, 0.4889, 0.37]], "relaxed_in": "r²SCAN+U+rVV10 (U = 2.3 eV on Co and 1.7 eV on Mn)", "starting_structure": "a calculated one from the Alexandria database"}, "ground_state": {"method": "r²SCAN+U+rVV10", "program": "dft", "energy_above_hull_meV_per_atom": 58, "magnetic_order": "ferromagnetic", "kind_of_order_is_decided_in_this_method": false}, "notes_on_the_results": {"notes": ["By Löwdin's projections, Co's d orbitals hold 7.29 electrons, and dxy + dx²−y² − (dxz + dyz)/2 − dz² is −0.14, with z along the axis of Vzz. These counts move charge from anions to cations, so they compare only between sites with like neighbours, and to about 0.03 electron. A positive imbalance makes Vzz more positive, but uneven p orbitals, which aren't counted, often outweigh it.", "The remaining notes are on the crystal's structure and ground state.", "The magnetic order is undecided, since the lowest states are too close to rank with confidence."]}, "run_times": {"this_property": ["r²SCAN+U+rVV10 single point with electric field gradients (19 atoms, 200 k-points, spin-polarised): 2.3 min on 16 vCPUs (Intel Xeon).", "r²SCAN+U+rVV10 single point (19 atoms, 200 k-points, spin-polarised): 81 s on 16 vCPUs (AMD EPYC).", "Together these used 59 vCPU-minutes."]}}